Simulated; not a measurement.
{"step": "MoOF4* + Si(CH3)3* → MoOF3* + SiF(CH3)3*", "face": "Mo(110)", "about": "Part of a network of reactions for the thermal atomic layer deposition of Mo on itself. The slab was cut from the crystal at rev-vdW-DF2's lattice (a = 3.149 Å), and is 6.7 Å thick, with its lowest 50% of atoms held. In rev-vdW-DF2's tests of this slab with Cl, CO and an adatom, a finer k-mesh than the energies' moved an energy of adsorption by up to 0.03 eV (1.5%), a wider cell (where the site was the same) by 0.02 eV (0.8%), and more held layers by 0.02 eV (0.9%), where the percentages are of those energies' mean size. ", "method": "Plane-wave PAW DFT in our DFT code. rev-vdW-DF2 made the structures and vibrations, from starts that learned potentials proposed, and r²SCAN+rVV10, optB88-vdW and RPBE are single points on those structures. optB88-vdW is close kin to rev-vdW-DF2, so their agreement shows little, and RPBE has no dispersion, so it binds large fragments too weakly. A star marks what is adsorbed. Each fragment is alone in its cell on a clean face, where a film that grows is crowded and rough. Energies are electronic, with no zero-point energy unless they say so. The slab is Mo100, with its lowest 50 atoms held, in a cell of 1.75 nm² by 25 Å, with a dipole correction. Its k-mesh is 2×2 shifted for structures and 3×3 for energies, which are extrapolated from a Gaussian smearing of 0.2 eV. Each energy had a search for lower electronic states. rev-vdW-DF2's also tested for a magnet, and the other methods have spin only where it found one. Wavenumbers are with the slab held still, so by the reduced mass the stretch of a bond to one of its atoms is too low, by up to about half where that atom is much the lighter. Reactants and products are each at their lowest found, and apart, from runs that aren't among those timed here. For a metal complex that any cycle doses, a whole silane, H2, O2, O3 and N2O, that is only among the forms in which it lands from the gas. Atoms count as bonded within 1.22 times the sum of their covalent radii plus 0.1 Å, and hollows of different stacking aren't told apart.", "search": "The learned potential PET-MAD began 18 scans and 40 guesses with the bonds half made, and refined the lowest, which it also tried at 24 other places. Another learned potential climbed from 32 copies of the lowest tops. DFT tried 4 of the lowest paths, and a lower one may exist. Moves between sites and conformers are taken to be faster than the step. One calculator jumped between all these structures, which is the likely cause of any warning on its trajectory's energy.", "known_errors": ["Against 15 barriers of small molecules on Ru, Rh, Ir and NiAl, derived from measurements (three are those of functionals that match molecular beams, one of them RPBE), the mean absolute error was 0.41 eV (46% of the mean size) in rev-vdW-DF2, 0.50 (55%) in r²SCAN+rVV10, 0.35 (39%) in optB88-vdW and 0.16 (18%) in RPBE. On average rev-vdW-DF2 put the 7 from the gas 0.56 eV (77%) too low, the 5 splittings on the surface 0.29 eV (31%) too low and the 3 recombinations 0.28 eV (22%) too high. In rev-vdW-DF2, 29 differences between them of over 0.2 eV (0.87 on average) were 58% off, and 86% had the right sign. So rev-vdW-DF2 missed our pass mark (0.2 eV and 25%, with differences under 50% off and 85% right in sign). RPBE met it. Trends between faces are barely tested. No measured case had a halogen, a precursor or a large ligand, or was on Mo or a silicide.", "In all 26 whole reactions that were checked against tabulated enthalpies (of metal halides, carbonyls and RuO₄), all four methods put the way from the gaseous precursor to the film too far uphill, by a mean 1.6 to 1.9 eV a molecule (47% to 57% of the mean size). Their spread doesn't show this error, and how it's shared among the steps is unknown.", "A random 162 steps were searched again on PET-MAD alone, about three times as hard and from another seed. In rev-vdW-DF2 its top was over 0.1 eV lower (about 14% of a typical barrier) in 24, and that much higher in 11. Only 10 of the lower ones were converged saddles that lead to the products, and those were at most 0.5 eV lower.", "As a test of the program alone, VASP made r²SCAN+rVV10 single points on the same structures for 1099 steps of smaller fragments without spin. Its barriers differed from our DFT code's by a mean 0.004 eV (0.6% of their mean size), and by at most 0.03."], "outcome": "On the lowest proposed path DFT couldn't converge this step's saddle, so the barrier is only an estimate, which may be too high or too low. The top is no stationary point: DFT relaxed it with its reacting coordinates held where PET-MAD's path was highest, and with springs on any other bond within the adsorbate that was about to part. ", "reaction_energy_eV": {"rev-vdW-DF2": -0.04, "r²SCAN+rVV10": 0.12, "optB88-vdW": -0.2, "RPBE": -0.85, "range": "0.97 eV, 321% of their mean size (0.32 eV without RPBE)", "signs": "differ"}, "in_rev-vdW-DF2": {"apart": {"MoOF4*": "Mo to 4 Mo; F to 1 Mo (×3); O to 3 Mo", "Si(CH3)3*": "C to 1 Mo (×2); H to 1 Mo (×2); Si to 3 Mo", "MoOF3*": "Mo to 4 Mo; F to 1 Mo (×2); O to 1 Mo", "SiF(CH3)3*": "F to 1 Mo"}, "at_the_top": {"bonds_to_the_slab_Å": {"Mo1–Mo(s)": [2.6, 2.61, 2.96], "F2–Mo(s)": [2.21], "F3–Mo(s)": [2.24, 2.55], "F5–Mo(s)": [2.2], "O6–Mo(s)": [2.01], "Si11–Mo(s)": [2.47, 3.12], "C12–Mo(s)": [2.33, 2.48], "H14–Mo(s)": [1.99]}, "own_bonds_Å": {"Mo1–F2": 2.03, "Mo1–F4": 1.89, "Mo1–F5": 2.06, "Mo1–O6": 1.82, "F3–Si11": 1.94, "C7–Si11": 1.9, "Si11–C12": 2.31, "C12–H14": 1.16, "Si11–C16": 1.89}, "bader_charge_e": -2.02, "bader_charges_e": {"Mo1": 1.67, "F2": -0.68, "F3": -0.81, "F4": -0.63, "F5": -0.7, "O6": -0.96, "C7": -0.71, "Si11": 1.9, "C12": -0.51, "C16": -0.7}, "work_function_eV": {"clean": 4.84, "with_it": 4.71}, "d_band_centre_of_the_bonded_atoms_when_clean_eV": -0.2, "largest_move_of_a_slab_atom_Å": 0.18, "structure_Å": "Mo1 0.00 0.00 2.21; F2 -1.02 1.75 2.18; F3 -3.09 0.11 1.95; F4 -1.11 -0.63 3.61; F5 0.79 -1.90 2.13; O6 1.63 0.81 2.15; C7 -5.59 0.86 3.13; H8 -5.96 0.62 4.14; H9 -6.44 1.31 2.58; H10 -4.82 1.64 3.22; Si11 -4.83 -0.68 2.31; C12 -6.78 -1.88 2.05; H13 -6.80 -1.21 2.94; H14 -7.94 -1.96 1.96; H15 -6.54 -2.88 2.44; C16 -4.18 -1.80 3.68; H17 -5.00 -2.16 4.32; H18 -3.66 -2.68 3.26; H19 -3.46 -1.25 4.29; Mo(s) 0.00 -1.53 0.11; Mo(s) -0.90 1.15 0.05; Mo(s) 1.86 1.06 0.17; Mo(s) -2.68 -1.55 0.05; Mo(s) -3.66 1.07 0.00; Mo(s) -5.51 -1.58 0.11; Mo(s) -8.19 -1.48 0.05"}}, "notes": ["SiF(CH3)3* is taken as it lands from the gas, with no full bond from its Si to the slab. A form with one may be much lower, and may be the one in which it lands on another face.", "Whatever has over nine atoms other than H is in a wider cell than the rest. Each energy is taken against its own cell's clean slab.", "Another path has a saddle in rev-vdW-DF2, at +0.84 eV from this top."], "run_times": ["a search for a fragment's poses with the learned potential PET-MAD (106 atoms): 1,307 s on 16 vCPUs (Intel Xeon).", "a search for a step's saddles with the learned potential PET-MAD (119 atoms): 2,537 s on 16 vCPUs (AMD EPYC).", "rev-vdW-DF2 search for a saddle and its ends in our DFT code, with the learned potential PET-MAD choosing the steps, 2 runs (119 atoms): 5,315 to 14,287 s each on 16 vCPUs (Intel Xeon).", "rev-vdW-DF2 relaxation of a slab in our DFT code (100 atoms): 112 s on 16 vCPUs (AMD EPYC).", "rev-vdW-DF2 single point on a slab in our DFT code, with a search for lower electronic states, 2 runs (100 atoms): 64 to 610 s each on 16 vCPUs (AMD EPYC).", "r²SCAN+rVV10 single point on a slab in our DFT code, with a search for lower electronic states, 2 runs (100 to 119 atoms): 253 to 605 s each on 16 vCPUs (AMD EPYC, Intel Xeon).", "optB88-vdW single point on a slab in our DFT code, with a search for lower electronic states, 2 runs (100 to 119 atoms): 78 to 146 s each on 16 vCPUs (AMD EPYC).", "RPBE single point on a slab in our DFT code, with a search for lower electronic states, 2 runs (100 to 119 atoms): 63 to 116 s each on 16 vCPUs (AMD EPYC).", "searches for saddles and their ends with a learned potential, and not DFT (119 atoms): 31 s on one shared H100.", "a run of our DFT code that needed more memory (119 atoms): 472 s on 16 vCPUs (Intel Xeon).", "rev-vdW-DF2 single point on a slab in our DFT code, with a search for lower electronic states (119 atoms): 383 s on 32 vCPUs (Intel Xeon).", "rev-vdW-DF2 force constants of an adsorbate by finite differences in our DFT code, 4 runs (119 atoms): 1,027 to 3,492 s each on 16 vCPUs (AMD EPYC, Intel Xeon)."]}